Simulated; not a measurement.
{"property": "adsorption energy", "adsorbate": "Ge(OMe)4", "adsorbate_name": "tetramethoxygermane", "adsorbate_formula": "C4H12GeO4", "surface": "α-cristobalite SiO₂(101) with 4.9 single silanols per nm²", "series": ["Adsorption of compounds of Ge on α-cristobalite SiO₂(101) with 4.9 single silanols per nm², changing the ligands", "Adsorption of the compounds M(OMe)4 on α-cristobalite SiO₂(101) with 4.9 single silanols per nm², changing the central atom M", "Adsorption of Ge(OMe)4 on the metals, nitrides and oxides that meet in selective deposition, changing the surface"], "definition": "The energy of the slab with one adsorbate, less those of the relaxed clean slab and the free adsorbate, so that a negative one means binding. It has no zero-point, thermal or spin–orbit term.", "method": "Plane-wave PAW DFT, with a dipole correction and Gaussian smearing of 0.01 eV, extrapolated to none. r²SCAN+rVV10 relaxed the slabs at a cutoff of 570 eV with the Γ point. rev-vdW-DF2, RPBE-D3, HSE06-D3 and ωB97M-V are self-consistent single points on those structures, at 510 eV (570 for ωB97M-V). D3 is the dftd3 library's, with zero damping for RPBE and Becke–Johnson damping for HSE06. The free adsorbate is in a box, at Γ, relaxed from a conformer that the learned potential OrbMol chose. The DFT code's cutoffs are the middle of a smooth edge, and its single points have its search for lower electronic states. The slab's runs have no spin, and that with the adsorbate was tested for a magnetic state.", "slab": "The slab was cut from the bulk crystal, with two sheets of tetrahedra. Its lowest layers are held at the bulk's places, and their cut bonds are capped with H. Its top was annealed with the learned potential PET-MAD-S 1.6, and r²SCAN+rVV10 then chose among several forms. Its cell has 64 O, 32 Si and 16 H, and one adsorbate on one side, which is 0.61 per nm².", "search": "The learned potential PET-MAD with D3 and another learned potential proposed poses from 240 starts and 48 further moves. DFT took a few steps in 10 trials, and went on to relax 4. The search was for the whole molecule, and didn't look for its reactions, whose products may lie much lower. Starts were put in contact, so a barrier may lie between the gas and a structure here.", "known_errors": "Against 14 measured energies of small molecules on hydroxylated silica, r²SCAN+rVV10 failed our check. It missed them by 0.51 eV on average (95% of their mean), mostly binding too strongly, and changes between like cases by 0.30 eV (326%). The other methods' errors in the energies were 83% in rev-vdW-DF2, 78% in RPBE-D3, 101% in HSE06-D3 and 93% in ωB97M-V. All but one of those cases set a powder against the best site of a small patch of glass, which has deep hollows and strained Si. They leave out additions across a Si–O bond, by a rule made after the first results. On quartz, the one crystal, r²SCAN+rVV10's error was 5%. None of those adsorbates had Ge. In 76 adsorptions of molecules on silicon and, less often, its oxide and nitride, mostly weak ones, the mean differences from our values corrected to CCSD(T) were 8% (0.05 eV) for r²SCAN+rVV10, 10% for rev-vdW-DF2, 12% for ωB97M-V, 15% for RPBE-D3 and 17% for HSE06-D3. In 70 random cases, two searches that were at least as thorough as this one differed by over 0.05 eV in five (by up to 1.2 eV, or about 50%), and in a sixth only one of them found a minimum with the molecule whole. So a lower structure is missed in a few per cent or more. In 25 cases, 1.3 to 2 times the area moved the energy by 0.02 eV on average (1%), and 0.19 at most. In 27 cases on nine crystalline faces, a slab half as thick again moved it by 0.01 eV on average (1%) and 0.08 at most, but on rutile TiO₂(110) the thickness moved it by up to 0.3 eV (12%).", "adsorption_energy_eV": {"r²SCAN+rVV10": -1.13, "rev-vdW-DF2": -1.0, "RPBE-D3": -0.94, "HSE06-D3": -1.16, "ωB97M-V": -1.14}, "agreement": "The 5 functionals agree on the sign. They span 0.22 eV, or 19% of r²SCAN+rVV10's value.", "log10_of_the_desorption_rate_per_s": {"about": "Only an estimate, which takes the binding energy for the barrier. Its prefactor of 1e16 per second is assumed, and could be off by two or three powers of ten. Each 0.1 eV of error in the energy is about another, and r²SCAN+rVV10 mostly binds too strongly, so the true rate is probably higher, and may lie outside the range. A reaction may come first.", "150 °C": {"r²SCAN+rVV10": 3, "range_over_the_functionals": [2, 5]}, "300 °C": {"r²SCAN+rVV10": 6, "range_over_the_functionals": [6, 8]}}, "in_r²SCAN+rVV10": {"geometry": {"about": "A bond here is a distance within 0.4 Å of the sum of two covalent radii, or 0.3 Å with H.", "binding": "No atom of it is within bonding distance of the surface. It accepts 3 hydrogen bonds.", "hydrogen_bonds_ang": [{"surface O–H···O": 1.79}, {"surface O–H···O": 1.81}, {"surface O–H···O": 1.86}], "height_of_its_lowest_C_over_the_outermost_O_ang": 1.06, "its_most_changed_bonds_free_and_adsorbed_ang": {"C–O": [[1.428, 1.447], [1.428, 1.445], [1.428, 1.445], [1.428, 1.43]]}, "largest_move_in_the_slab_but_for_H_ang": {"O": 0.39}, "shortest_distance_to_its_periodic_images_ang": 6.95}, "parts_of_the_energy_eV": {"straining_the_slab": 0.35, "straining_the_adsorbate": 0.08, "joining_the_two_in_those_shapes": -1.56}, "rVV10's_term_within_the_whole_eV": -0.41, "bader_charges_e": {"net_on_the_adsorbate's_atoms": 0.07, "at_its_closest_bonds_before_and_after": {"surface H (which had bonds to 1 O)": [0.62, 0.65], "adsorbate O (which had bonds to 1 C and 1 Ge)": [-1.19, -1.2]}}, "dipole_of_the_free_adsorbate_debye": 0.0, "shift_of_the_vacuum_level_on_adsorption_eV": -0.79, "other_relaxed_structures": [{"binding": "No atom of it is within bonding distance of the surface. It accepts 3 hydrogen bonds.", "energy_from_the_same_zero_eV": -1.07}, {"binding": "No atom of it is within bonding distance of the surface, and it has no ordinary hydrogen bond.", "energy_from_the_same_zero_eV": -0.49}], "structure": {"about": "In Å, from the slab's nearest atom, with z along the outward normal.", "cell_ang": [[12.857, 0.0, 0.0], [-2.052, 12.692, 0.0], [0.0, 0.0, 29.0]], "adsorbate": ["Ge 1.55 2.33 1.31", "C 2.56 -0.08 0.36", "O 1.42 0.62 0.90", "H 2.33 -1.14 0.41", "H 2.74 0.20 -0.68", "H 3.46 0.12 0.96", "C 1.62 1.61 3.95", "O 1.08 2.52 2.99", "H 1.44 0.57 3.66", "H 2.69 1.76 4.08", "H 1.12 1.81 4.89", "C -0.90 3.30 0.51", "O 0.54 3.43 0.41", "H -1.34 4.13 -0.04", "H -1.22 3.34 1.55", "H -1.24 2.37 0.05", "C 3.63 4.07 1.54", "O 3.22 2.78 1.02", "H 3.26 4.88 0.92", "H 3.28 4.20 2.57", "H 4.72 4.08 1.53"], "nearest_atoms_of_the_slab": ["H 0.00 0.00 0.00", "H 4.29 2.56 -0.42", "H 1.03 5.05 -0.37", "H 5.04 5.04 -0.74", "O 4.89 5.99 -0.71", "O -2.85 4.59 -2.10", "O 0.87 1.41 -2.09", "O 2.98 -3.45 -0.73", "O 3.34 1.52 -2.92", "O -0.68 -0.19 -0.67", "O 4.94 2.75 -1.13", "O 1.22 5.71 -1.06", "O -1.74 1.25 -2.55", "O 2.01 -1.90 -2.54", "O 4.58 -1.74 -2.05", "Si -0.42 0.42 -2.14", "O -4.18 2.89 -0.67", "O -0.37 4.65 -2.96", "Si 3.33 -2.75 -2.16", "Si 1.88 2.18 -3.09", "H 0.59 -3.71 -0.73", "Si -1.82 5.33 -3.10", "Si 4.85 1.97 -2.55", "H -4.53 1.99 -0.62", "O 2.03 3.73 -2.67", "Si 1.14 5.08 -2.55", "H 3.37 -4.32 -0.56", "Si -4.10 3.57 -2.14"]}}, "orbital_levels_from_the_vacuum_eV": {"about": "A thin slab's edges differ from a thick crystal's, and may be those of either face. An empty level within 1.2 eV of the vacuum is left out.", "r²SCAN+rVV10": {"clean_slab_over_the_whole_zone": {"highest_filled": -8.31, "lowest_empty": -1.59}, "free_adsorbate": {"highest_filled": -6.86}, "with_the_adsorbate_on_the_mesh": {"highest_filled": -7.28, "lowest_empty": -1.33, "shares_of_those_on_the_adsorbate": [0.87, 0.84]}}, "HSE06": {"clean_slab_over_the_whole_zone": {"highest_filled": -9.17, "lowest_empty": -1.4}, "free_adsorbate": {"highest_filled": -7.76}, "with_the_adsorbate_on_the_mesh": {"highest_filled": -8.16, "shares_of_those_on_the_adsorbate": [0.89]}}}, "runs_below": "They are those on the slab with its adsorbate, and any that ran out of memory. The references' had like inputs, and are left out with their warnings. The first steps were stopped after six on purpose, which the DFT code can call a failure.", "run_times": ["relaxations with a learned potential, and not DFT (133 atoms): 58 s on one shared H100.", "search for poses with the learned potential PET-MAD-S 1.6.0 and D3 (133 atoms): 2,300 s on 16 vCPUs (AMD EPYC).", "r²SCAN+rVV10 first steps from several poses in the DFT code, 3 runs (133 atoms): 342 to 429 s each on 8 vCPUs (AMD EPYC, Intel Xeon).", "r²SCAN+rVV10 relaxation, 4 runs (133 atoms): 126 to 801 s each on 8 vCPUs (AMD EPYC, Intel Xeon).", "run in the DFT code that needed more memory, 3 runs: 116 to 129 s each on 8 vCPUs (AMD EPYC).", "r²SCAN+rVV10 single point, 3 runs (133 atoms): 54 to 140 s each on 16 vCPUs (AMD EPYC).", "rev-vdW-DF2 and RPBE single points (133 atoms): 53 s on 8 vCPUs (AMD EPYC).", "HSE06 single point (133 atoms): 18 s on one H200.", "ωB97M-V single point (133 atoms): 23 s on one H200."]}